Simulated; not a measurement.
{"formula": "ZnS", "space_group": "P3m1", "property": "electric field gradients and quadrupole couplings", "method": {"name": "r²SCAN", "program": "dft", "known_error": "In our tests on 74 crystals, 83 quadrupole couplings of various elements lay typically 10% from the measured ones, and within 25% four times in five, though small ones can be far off."}, "notes": ["The gradients are for atoms at rest. Vzz is the tensor's principal value of largest size. A coupling is the size of eQVzz/h, for the isotope's tabulated quadrupole moment Q (Stone, IAEA, INDC(NDS)-0833, 2021). A site's number counts its element's sites in the structure's order.", "The remaining notes are on the crystal's structure and ground state.", "The gap in r²SCAN is typically 20 to 30% too narrow, by our tests."], "structure": {"cell": {"a": 3.81, "c": 56.043}, "sites": [["Zn", "1a", 0, 0, 0], ["Zn", "1a", 0, 0, 0.1112], ["Zn", "1a", 0, 0, 0.2224], ["Zn", "1a", 0, 0, 0.389], ["Zn", "1a", 0, 0, 0.5002], ["Zn", "1a", 0, 0, 0.6667], ["Zn", "1a", 0, 0, 0.8334], ["Zn", "1b", "1/3", "2/3", 0.0556], ["Zn", "1b", "1/3", "2/3", 0.2779], ["Zn", "1b", "1/3", "2/3", 0.4446], ["Zn", "1b", "1/3", "2/3", 0.6112], ["Zn", "1b", "1/3", "2/3", 0.7778], ["Zn", "1b", "1/3", "2/3", 0.889], ["Zn", "1c", "2/3", "1/3", 0.1668], ["Zn", "1c", "2/3", "1/3", 0.3334], ["Zn", "1c", "2/3", "1/3", 0.5557], ["Zn", "1c", "2/3", "1/3", 0.7223], ["Zn", "1c", "2/3", "1/3", 0.9445], ["S", "1a", 0, 0, 0.0696], ["S", "1a", 0, 0, 0.1808], ["S", "1a", 0, 0, 0.3473], ["S", "1a", 0, 0, 0.4585], ["S", "1a", 0, 0, 0.6251], ["S", "1a", 0, 0, 0.7917], ["S", "1a", 0, 0, 0.9584], ["S", "1b", "1/3", "2/3", 0.0139], ["S", "1b", "1/3", "2/3", 0.2363], ["S", "1b", "1/3", "2/3", 0.4029], ["S", "1b", "1/3", "2/3", 0.5696], ["S", "1b", "1/3", "2/3", 0.7361], ["S", "1b", "1/3", "2/3", 0.8473], ["S", "1c", "2/3", "1/3", 0.1251], ["S", "1c", "2/3", "1/3", 0.2918], ["S", "1c", "2/3", "1/3", 0.514], ["S", "1c", "2/3", "1/3", 0.6806], ["S", "1c", "2/3", "1/3", 0.9029]], "relaxed_in": "r²SCAN", "starting_structure": "a calculated one from the Materials Project"}, "values": {"sites": {"Zn1": {"Vzz_1e21_V_per_m2": 0.041, "asymmetry": 0.0, "Vzz_axis": "along c (towards a neighbouring S)", "isotope": "67Zn", "quadrupole_coupling_size_MHz": 0.121, "highest_NQR_line_MHz": 0.036}, "Zn2": {"Vzz_1e21_V_per_m2": 0.058, "asymmetry": 0.0, "Vzz_axis": "along c (towards a neighbouring S)", "isotope": "67Zn", "quadrupole_coupling_size_MHz": 0.172, "highest_NQR_line_MHz": 0.052}, "Zn3": {"Vzz_1e21_V_per_m2": 0.028, "asymmetry": 0.0, "Vzz_axis": "along c (towards a neighbouring S)", "isotope": "67Zn", "quadrupole_coupling_size_MHz": 0.081, "highest_NQR_line_MHz": 0.024}, "Zn4": {"Vzz_1e21_V_per_m2": 0.042, "asymmetry": 0.0, "Vzz_axis": "along c (towards a neighbouring S)", "isotope": "67Zn", "quadrupole_coupling_size_MHz": 0.124, "highest_NQR_line_MHz": 0.037}, "Zn5": {"Vzz_1e21_V_per_m2": 0.027, "asymmetry": 0.0, "Vzz_axis": "along c (towards a neighbouring S)", "isotope": "67Zn", "quadrupole_coupling_size_MHz": 0.079, "highest_NQR_line_MHz": 0.024}, "Zn6": {"Vzz_1e21_V_per_m2": 0.009, "asymmetry": 0.0, "Vzz_axis": "along c (towards a neighbouring S)", "isotope": "67Zn", "quadrupole_coupling_size_MHz": 0.027, "highest_NQR_line_MHz": 0.008}, "Zn7": {"Vzz_1e21_V_per_m2": -0.075, "asymmetry": 0.0, "Vzz_axis": "along c (towards a neighbouring S)", "isotope": "67Zn", "quadrupole_coupling_size_MHz": 0.22, "highest_NQR_line_MHz": 0.066}, "Zn8": {"Vzz_1e21_V_per_m2": -0.075, "asymmetry": 0.0, "Vzz_axis": "along c (towards a neighbouring S)", "isotope": "67Zn", "quadrupole_coupling_size_MHz": 0.222, "highest_NQR_line_MHz": 0.067}, "Zn9": {"Vzz_1e21_V_per_m2": 0.008, "asymmetry": 0.0, "Vzz_axis": "along c (towards a neighbouring S)", "isotope": "67Zn", "quadrupole_coupling_size_MHz": 0.024, "highest_NQR_line_MHz": 0.007}, "Zn10": {"Vzz_1e21_V_per_m2": -0.076, "asymmetry": 0.0, "Vzz_axis": "along c (towards a neighbouring S)", "isotope": "67Zn", "quadrupole_coupling_size_MHz": 0.224, "highest_NQR_line_MHz": 0.067}, "Zn11": {"Vzz_1e21_V_per_m2": 0.01, "asymmetry": 0.0, "Vzz_axis": "along c (towards a neighbouring S)", "isotope": "67Zn", "quadrupole_coupling_size_MHz": 0.028, "highest_NQR_line_MHz": 0.008}, "Zn12": {"Vzz_1e21_V_per_m2": 0.043, "asymmetry": 0.0, "Vzz_axis": "along c (towards a neighbouring S)", "isotope": "67Zn", "quadrupole_coupling_size_MHz": 0.126, "highest_NQR_line_MHz": 0.038}, "Zn13": {"Vzz_1e21_V_per_m2": 0.027, "asymmetry": 0.0, "Vzz_axis": "along c (towards a neighbouring S)", "isotope": "67Zn", "quadrupole_coupling_size_MHz": 0.08, "highest_NQR_line_MHz": 0.024}, "Zn14": {"Vzz_1e21_V_per_m2": -0.075, "asymmetry": 0.0, "Vzz_axis": "along c (towards a neighbouring S)", "isotope": "67Zn", "quadrupole_coupling_size_MHz": 0.222, "highest_NQR_line_MHz": 0.067}, "Zn15": {"Vzz_1e21_V_per_m2": 0.011, "asymmetry": 0.0, "Vzz_axis": "along c (towards a neighbouring S)", "isotope": "67Zn", "quadrupole_coupling_size_MHz": 0.032, "highest_NQR_line_MHz": 0.01}, "Zn16": {"Vzz_1e21_V_per_m2": 0.009, "asymmetry": 0.0, "Vzz_axis": "along c (towards a neighbouring S)", "isotope": "67Zn", "quadrupole_coupling_size_MHz": 0.028, "highest_NQR_line_MHz": 0.008}, "Zn17": {"Vzz_1e21_V_per_m2": 0.011, "asymmetry": 0.0, "Vzz_axis": "along c (towards a neighbouring S)", "isotope": "67Zn", "quadrupole_coupling_size_MHz": 0.034, "highest_NQR_line_MHz": 0.01}, "Zn18": {"Vzz_1e21_V_per_m2": 0.011, "asymmetry": 0.0, "Vzz_axis": "along c (towards a neighbouring S)", "isotope": "67Zn", "quadrupole_coupling_size_MHz": 0.031, "highest_NQR_line_MHz": 0.009}, "S1": {"Vzz_1e21_V_per_m2": 0.086, "asymmetry": 0.0, "isotope": "33S", "quadrupole_coupling_size_MHz": 0.144, "highest_NQR_line_MHz": 0.072}, "S2": {"Vzz_1e21_V_per_m2": 0.076, "asymmetry": 0.0, "isotope": "33S", "quadrupole_coupling_size_MHz": 0.128, "highest_NQR_line_MHz": 0.064}, "S3": {"Vzz_1e21_V_per_m2": 0.012, "asymmetry": 0.0, "isotope": "33S", "quadrupole_coupling_size_MHz": 0.02, "highest_NQR_line_MHz": 0.01}, "S4": {"Vzz_1e21_V_per_m2": 0.079, "asymmetry": 0.0, "isotope": "33S", "quadrupole_coupling_size_MHz": 0.132, "highest_NQR_line_MHz": 0.066}, "S5": {"Vzz_1e21_V_per_m2": 0.0}, "S6": {"Vzz_1e21_V_per_m2": 0.2, "asymmetry": 0.0, "isotope": "33S", "quadrupole_coupling_size_MHz": 0.336, "highest_NQR_line_MHz": 0.168}, "S7": {"Vzz_1e21_V_per_m2": 0.011, "asymmetry": 0.0, "isotope": "33S", "quadrupole_coupling_size_MHz": 0.018, "highest_NQR_line_MHz": 0.009}, "S8": {"Vzz_1e21_V_per_m2": 0.199, "asymmetry": 0.0, "isotope": "33S", "quadrupole_coupling_size_MHz": 0.334, "highest_NQR_line_MHz": 0.167}, "S9": {"Vzz_1e21_V_per_m2": 0.0}, "S10": {"Vzz_1e21_V_per_m2": 0.2, "asymmetry": 0.0, "isotope": "33S", "quadrupole_coupling_size_MHz": 0.335, "highest_NQR_line_MHz": 0.168}, "S11": {"Vzz_1e21_V_per_m2": 0.0}, "S12": {"Vzz_1e21_V_per_m2": 0.015, "asymmetry": 0.0, "isotope": "33S", "quadrupole_coupling_size_MHz": 0.025, "highest_NQR_line_MHz": 0.012}, "S13": {"Vzz_1e21_V_per_m2": 0.077, "asymmetry": 0.0, "isotope": "33S", "quadrupole_coupling_size_MHz": 0.128, "highest_NQR_line_MHz": 0.064}, "S14": {"Vzz_1e21_V_per_m2": 0.2, "asymmetry": 0.0, "isotope": "33S", "quadrupole_coupling_size_MHz": 0.336, "highest_NQR_line_MHz": 0.168}, "S15": {"Vzz_1e21_V_per_m2": 0.0}, "S16": {"Vzz_1e21_V_per_m2": 0.0}, "S17": {"Vzz_1e21_V_per_m2": 0.0}, "S18": {"Vzz_1e21_V_per_m2": 0.0}}}, "ground_state": {"method": "r²SCAN", "program": "dft", "energy_above_hull_meV_per_atom": 0, "magnetic_order": "none"}, "notes_on_the_results": {"notes": ["At S5, S9, S11, S15, S16, S17 and S18, Vzz is under 0.005 in size, and is counted as zero."]}, "run_times": {"this_property": ["r²SCAN single point with electric field gradients (36 atoms, 100 k-points): 23 s on 16 vCPUs (AMD EPYC)."]}}